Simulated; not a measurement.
{"formula": "Zr5Ge3", "space_group": "P6_3/mcm", "property": "relaxed structure and ground state", "method": {"name": "PBE", "program": "VASP 6.6.1", "in_general": "The crystal is relaxed with density functional theory in VASP, a plane-wave PAW code, using PBE, a GGA functional, with spin. DFT starts from a learned potential's guess (PET-MAD or PET-OMat) where that lies near the starting structure, and from the starting structure too where the guess goes far. A few collinear magnetic orders are tried wherever a moment survives, and the relaxation keeps the starting symmetry unless such an order lowers it. All this is at 0 K, for perfectly ordered crystals, without zero-point energy, spin–orbit coupling, a Hubbard U or long-range dispersion forces. VASP gives the energies, forces and stresses, and our own optimiser moves the atoms and the cell, with the stress corrected for the finite cutoff."}, "structure": {"cell": {"a": 8.101, "c": 5.627}, "sites": [["Zr", "4d", "1/3", "2/3", 0], ["Zr", "6g", 0.2533, 0, 0.25], ["Ge", "6g", 0.6118, 0, 0.25]], "relaxed_in": "PBE", "starting_structure": "a calculated one from the Materials Project", "before_relaxation": {"space_group": "P6_3/mcm", "cell": {"a": 8.077, "c": 5.62}, "sites": [["Zr", "4d", "1/3", "2/3", 0], ["Zr", "6g", 0.2541, 0, 0.25], ["Ge", "6g", 0.6119, 0, 0.25]]}}, "values": {"volume_Å3_per_atom": 19.99, "density_g_per_cm3": 7.0, "formation_energy_eV_per_atom": -0.81, "band_gap_eV": 0.0, "magnetic_order": "none"}, "notes_on_the_results": {"notes": ["Relaxed Zr₅Ge₃: space group P6_3/mcm, 16 atoms in the primitive cell, 19.99 Å³ per atom, 7.00 g/cm³", "Neighbours: Zr1 has 8 Zr (2 at 2.81 and 6 at 3.38 Å) and 6 Ge at 2.88 Å. Zr2 has 5 Ge (2 at 2.77, 1 at 2.90 and 2 at 3.02 Å) and 10 Zr (4 at 3.38, 4 at 3.48 and 2 at 3.55 Å). Ge has 9 Zr at 2.77 to 3.02 Å. The shortest Ge–Ge distance is 3.35 Å.", "Formation energy: −0.810 eV per atom, from hcp Zr (space group P6_3/mmc) and Ge (space group Fd-3m).", "Magnetism: no moments. No lower state came from starting with parallel spins.", "Band gap (PBE): none, so it is a metal. The density of states at the Fermi level, averaged over about 0.1 eV, is 0.49 per eV per atom."]}, "run_times": {"this_calculation": ["VASP, PBE single point, 4 runs (16 atoms): from 41 s (96 k-points, light settings) to 2.6 min (175 k-points) on 32 vCPUs (AMD EPYC), summing to 6.6 min.", "The learned potential PET-OMat, finite-difference Hessian to precondition DFT's relaxation, 2 runs (16 atoms): 7 to 11 s each on 4 vCPUs.", "VASP, PBE relaxation, 2 runs (16 atoms, 3 steps): 2.1 min (96 k-points) and 3.7 min (175 k-points) on 32 vCPUs.", "VASP, PBE single point with band energies (16 atoms, 175 k-points, bands at 68 k-points): 4.5 min on 32 vCPUs (Intel Xeon).", "Together these used 9.0 vCPU-hours."]}}